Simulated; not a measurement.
{"formula": "Cs3V4O8(TeO3)2Cl", "space_group": "Pnnm", "property": "relaxed structure and formation energy", "method": {"name": "r²SCAN+U (U = 1 eV on V)", "program": "dft", "known_error": "On oxides and halides with a U in our tests, it missed measured formation enthalpies by 0.03 eV per atom and volumes by 1% on average. Its competing phases and elements may have used any of our builds. Put on one zero, their energies agreed within 0.13 meV per atom in nine of ten, but about one magnetic run in fifty ended in another state."}, "notes": ["The values with spin–orbit coupling rest on a further run, with no atom moved and the spins started along c. All the others leave it out.", "The hull is built from a list of measured and predicted phases of these elements, in the same method. Most of those were relaxed by a learned potential and then loosely by DFT, which in a few left the potential's cell as it was.", "The energies of the metals with a U, and of O₂, F₂ and Cl₂, each have a shift that is fitted to measured formation enthalpies.", "A label such as Cs1 counts that element's sites, in the structure's order.", "Our list of phases has no other structure of this formula, so none was compared.", "Its gap is called direct or indirect in the zone of the magnetic cell, which is twice as large as the crystal's primitive cell and folds its bands.", "In our tests on six oxides and oxyhalides of Ti or V with one d electron, the gap in r²SCAN with a U was 0.1 to 0.7 eV too narrow in three, but about 0.8 too wide in the three whose measured gaps are only 0.1 to 0.2 eV.", "r²SCAN+U can choose the wrong magnetic order, or give one to a crystal that really has none.", "A U can give moments to a compound with one d electron that really has none, as it does the metal SrVO₃, and VO₂, whose ions really pair."], "caution": "Some of these results are doubtful; see the notes after them.", "structure": {"cell": {"a": 6.825, "b": 24.385, "c": 5.47}, "sites": [["Cs", "2a", 0, 0, 0], ["Cs", "4g", 0.1762, 0.2293, 0], ["V", "4g", 0.3506, 0.8615, 0], ["V", "4g", 0.4538, 0.3833, 0], ["Te", "4g", 0.0553, 0.5843, 0], ["Cl", "2d", 0, 0.5, 0.5], ["O", "4g", 0.2818, 0.7985, 0], ["O", "4g", 0.3344, 0.5709, 0], ["O", "4g", 0.5163, 0.3195, 0], ["O", "8h", 0.0628, 0.6348, 0.2567], ["O", "8h", 0.1879, 0.8975, 0.2475]], "relaxed_in": "r²SCAN+U (U = 1 eV on V)", "before_relaxation": {"source": "a measured one from the Crystallography Open Database", "space_group": "Pnnm", "cell": {"a": 6.825, "b": 23.608, "c": 5.491}, "sites": [["Cs", "2a", 0, 0, 0], ["Cs", "4g", 0.1528, 0.2291, 0], ["V", "4g", 0.3705, 0.8631, 0], ["V", "4g", 0.4367, 0.3841, 0], ["Te", "4g", 0.074, 0.5836, 0], ["Cl", "2d", 0, 0.5, 0.5], ["O", "4g", 0.3031, 0.7986, 0], ["O", "4g", 0.3503, 0.5689, 0], ["O", "4g", 0.4995, 0.3181, 0], ["O", "8h", 0.0811, 0.6353, 0.2549], ["O", "8h", 0.2047, 0.8984, 0.2483]]}}, "values": {"formation_energy_eV_per_atom": -2.135, "energy_above_hull_meV_per_atom": 0, "band_gap_eV": 2.07, "gap_is_direct": false, "least_direct_gap_eV": 2.1, "density_g_per_cm3": 4.08, "volume_Å3_per_atom": 18.96, "magnetic_order": "antiferromagnetic", "kind_of_order_is_decided_in_this_method": true, "net_moment_μB_per_formula_unit": 0.0, "formation_energy_with_spin_orbit_eV_per_atom": -2.131, "band_gap_with_spin_orbit_eV": 2.06, "dimensions_of_bonding": 3, "is_polar": false, "nearest_neighbours_Å": {"V–O": 1.61, "Te–O": 1.87, "Cs–O": 3.12, "Cs–Cl": 3.41}, "neighbours": {"Cs1": "8 O (4 at 3.12 and 4 at 3.43 Å) and 2 Cl at 3.41 Å", "Cs2": "11 O (8 at 3.18 to 3.23 and 3 at 3.76 to 3.95 Å) and 1 V at 3.92 Å [2 more O at 4.19 Å]", "V1": "5 O (1 at 1.61, 2 at 1.96 and 2 at 1.97 Å) [VO₅ square pyramid]", "V2": "4 O (1 at 1.61, 2 at 1.72 and 1 at 1.83 Å) [VO₄ tetrahedron, uneven bonds]", "Te": "3 O (2 at 1.87 and 1 at 1.93 Å) [TeO₃ trigonal pyramid]", "Cl": "2 Cs at 3.41 Å (180° apart)", "O1 and O3": "1 V at 1.61 Å and 3 Cs at 3.18 to 3.23 Å", "O2": "1 V at 1.83 Å, 1 Te at 1.93 Å (V–O–Te 133°) and 2 Cs at 3.43 Å", "O4": "1 Te at 1.87 Å, 1 V at 1.97 Å (Te–O–V 121°) and 2 Cs at 3.20 and 3.95 Å", "O5": "2 V at 1.72 and 1.96 Å (142° apart) and 1 Cs at 3.12 Å"}, "shortest_distances_of_other_pairs_Å": {"V–V": 3.48}, "lowest_mixture_of_other_formulas": [{"formula": "Cs2V3O8", "space_group": "P4bm", "share_of_atoms": 0.542, "formation_energy_eV_per_atom": -2.466, "structure_is_from": "the Materials Project"}, {"formula": "VO(TeO3)", "space_group": "P2_1/c", "share_of_atoms": 0.25, "formation_energy_eV_per_atom": -1.838, "structure_is_from": "the Materials Project"}, {"formula": "TeO2", "space_group": "P4_32_12", "share_of_atoms": 0.125, "formation_energy_eV_per_atom": -1.155, "structure_is_from": "the Materials Project"}, {"formula": "CsCl", "space_group": "Pm-3m", "share_of_atoms": 0.083, "formation_energy_eV_per_atom": -2.236, "structure_is_from": "the Materials Project"}], "energy_above_that_mixture_meV_per_atom": -9}, "measured": ["Measured at an unlisted temperature: a = 6.825 Å, b = 23.608 Å and c = 5.491 Å (Marrot and Savariault, Acta Crystallographica C, 1996; COD 2005339). The relaxed volume is 2.9% larger. In the measured cell, the relaxed fractional coordinates put every atom within 0.16 Å of its measured place."], "notes_on_the_results": {"notes": ["DFT reaches this structure both by itself and after a learned potential has taken the relaxation's first steps. No distortion of lower symmetry was looked for, except any that an order of spins or orbitals brings, so the crystal may be unstable against one.", "Through its 5 O, V1 shares corners with 2 V (V–O–V 142°) and 2 Te. Through its 4 O, V2 shares corners with 2 V (V–O–V 142°) and 1 Te. Through its 3 O, Te shares corners with 3 V. That count leaves out Cs and Cl.", "The formation energy is relative to bcc Cs, V's fitted energy, trigonal Te, Cl₂'s fitted energy and O₂'s fitted energy.", "The relaxed crystal is itself among the listed phases, one from the Materials Project, and the Materials Project or the COD lists a sample in its space group.", "Occupations of the d shells' natural orbitals, out of 1 for each spin, with U = 1 eV on V: V1, majority 0.95, 0.37, 0.29 × 2, 0.24 and minority 0.32, 0.24 × 2, 0.23, 0.08; V2, 0.38, 0.34, 0.32, 0.31, 0.29 in both spins.", "The electrons with a U may settle in several states, and this is the lowest that a search found in this cell."]}, "run_times": {"relaxation_and_ground_state": ["The learned potential PET-OMat, first guess at the structure, which DFT may not use (48 atoms): 17 s on 4 vCPUs (Intel Xeon).", "r²SCAN+U single point, 22 runs: from 9 s (48 atoms, 18 k-points, light settings) to 2.9 min (96 atoms, 24 k-points, spin-polarised) on 16 vCPUs, summing to 15 min.", "r²SCAN+U search for the lowest filling of the orbitals, 3 runs (spin-polarised, light settings): from 69 s (48 atoms, 9 k-points) to 1.9 min (96 atoms, 4 k-points) on 16 vCPUs (AMD EPYC), summing to 4.3 min.", "r²SCAN+U relaxation, 2 runs (48 atoms, spin-polarised): 40 s (12 k-points, 8 steps) and 59 s (18 k-points, 9 steps) on 16 vCPUs (AMD EPYC).", "r²SCAN+U single point with band energies, 3 runs (96 atoms, spin-polarised): from 2.0 min (6 k-points, bands at 12 k-points) to 7.6 min (24 k-points, bands at 37 k-points) on 16 vCPUs (AMD EPYC), summing to 16 min.", "r²SCAN+U+SOC single point with band energies (96 atoms, 6 k-points, bands at 12 k-points): 5.1 min on 16 vCPUs (AMD EPYC).", "Together these used 11 vCPU-hours."]}}